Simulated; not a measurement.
{"formula": "Ti3Pt", "space_group": "Pm-3n", "property": "vacancy", "of": {"defect": "Pt vacancy", "charge": 0}, "method": {"name": "r²SCAN supercell, relaxed in a fixed cell", "program": "dft", "known_error": "In 25 pure metals the vacancy's energy was 0.3 eV from the measured one on average and up to 1.1 eV off; no alloy or metallic compound was checked, and of magnetic compounds only two oxides, whose O vacancies were 0.3 and 0.9 eV too high."}, "notes": ["It is in a ferrimagnetic supercell of 64 atoms that repeats every 10.1 Å.", "In the compound the chemical potential of Pt is at most its element's, and wherever it is lower, the vacancy costs less by as much.", "The values leave out spin–orbit coupling."], "caution": "Some of these results are doubtful; see the notes after them.", "values": {"formation_energy_with_its_atom_put_in_its_element_eV": 5.69, "the_same_with_no_atom_moved_eV": 5.85, "element_as": "fcc Pt (space group Fm-3m)", "change_of_net_moment_muB": null}, "structure": {"cell": {"a": 5.034}, "sites": [["Ti", "6c", 0.25, 0, 0.5], ["Pt", "2a", 0, 0, 0]], "relaxed_in": "r²SCAN", "starting_structure": "a measured one from the Crystallography Open Database"}, "ground_state": {"method": "r²SCAN", "program": "dft", "energy_above_hull_meV_per_atom": 0, "magnetic_order": "ferrimagnetic", "kind_of_order_is_decided_in_this_method": false}, "notes_on_the_results": {"notes": ["Relaxing moves the nearest atoms: 12 Ti by 0.05 Å outwards on average.", "It changes the crystal's net moment by −7.43 μB. The supercell loses most of its net moment, so a lone defect's effect on the moment may be very different.", "A learned potential (PET-OMat) gave DFT its first guess, and found no other low minimum by pushing the atoms around this vacancy.", "The remaining notes are on the crystal's structure and ground state.", "The magnetic order is undecided, since the lowest states are too close to rank with confidence. DFT often gives a metal weak moments that the real one lacks, so this one's may not be real."]}, "run_times": {"this_property": ["The learned potential PET-OMat, relaxations of a supercell with a vacancy (63 atoms, 1 defect position): 25 s on 16 vCPUs (Intel Xeon).", "r²SCAN relaxation in a fixed cell, 2 runs (3×3×3 k-mesh, spin-polarised): 7.1 min (64 atoms, 4 steps) and 13 min (63 atoms, 6 steps) on 16 vCPUs (AMD EPYC).", "r²SCAN single point, 3 runs (spin-polarised): from 17 s (8 atoms, 1,024 k-points) to 39 min (63 atoms, 128 k-points) on 16 vCPUs (AMD EPYC), summing to 44 min.", "r²SCAN single point (8 atoms, 6×6×6 k-mesh, spin-polarised): 29 s on 4 vCPUs (AMD EPYC).", "Together these used 17 vCPU-hours.", "Its runs, timed or not, include those on the perfect crystal, but not any shared ones behind its element's energy."]}}